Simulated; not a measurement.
{"formula": "C4H8Cl3NO", "space_group": "Cc", "property": "orbital make-up of the electronic states", "method": {"name": "r²SCAN+rVV10, with Löwdin's projections of the states", "program": "our DFT code", "known_error": "In our tests on 61 crystals, our DFT code and VASP agreed within 0.05 eV on a centre and 1 point on a share nine times in ten, but another choice of orbitals often changes a share by 10 to 60% of itself, and typically moves a centre by 0.1 eV, or by 0.3 for an early metal's d and 0.7 for a metal's p."}, "notes": ["Our DFT code projects the states on free atoms' orbitals, made orthogonal by Löwdin's method, and our own script averages over energy, so counts and shares are approximate.", "A shell's centre is the mean energy of the middle 80% of its filled states, over all its element's atoms, and its marks are the means around their 10% and 90% points. Its count includes its share of the bonds, so a formally empty shell has one too.", "What a shell has below the lowest energy that is counted, as in the 2s bands of N, O and F, is left out, so its count can be short.", "Energies are from the valence-band top, and states are counted down to −12 eV. A shell may have gaps between its marks, so its centre is a mean and needn't be a level. Weight in a distant band can pull a mark far out, and the centre too.", "The shares of the highest filled and the lowest empty state are means over any states that are degenerate with them. Those within 0.3 eV can differ, since a flatter band nearby can outweigh that state.", "The remaining notes are on the crystal's structure and ground state.", "In a crystal of molecules, the gap in r²SCAN+rVV10 was typically 35 to 45% narrower than by G₀W₀ in our tests."], "caution": "Some of these results are doubtful; see the notes after them.", "values": {"filled_shells": {"C 2p": {"electrons_per_atom": 2.7, "centre_eV": -5.26, "lower_mark_eV": -7.7, "upper_mark_eV": -3.4}, "H 1s": {"electrons_per_atom": 0.7, "centre_eV": -5.07, "lower_mark_eV": -8.7, "upper_mark_eV": -1.8}, "O 2p": {"electrons_per_atom": 4.7, "centre_eV": -2.65, "lower_mark_eV": -6.5, "upper_mark_eV": -0.3}, "N 2p": {"electrons_per_atom": 2.9, "centre_eV": -3.93, "lower_mark_eV": -7.3, "upper_mark_eV": -0.1}, "Cl 3p": {"electrons_per_atom": 5.1, "centre_eV": -3.03, "lower_mark_eV": -6.5, "upper_mark_eV": -1.7}}, "shares_within_0.3_eV_of_the_valence_band_top_percent": {"N 2p": 45, "O 2p": 30, "H 1s": 13, "C 2p": 7, "Cl 3p": 2, "the rest": 2}, "shares_within_0.3_eV_of_the_conduction_band_bottom_percent": {"Cl 3p": 43, "C 2p": 13, "H 1s": 2, "O 2p": 1, "the rest": 42}, "shares_of_the_highest_filled_state_percent": {"N 2p": 45, "O 2p": 32, "H 1s": 12, "C 2p": 8, "Cl 3p": 2, "the rest": 2}, "shares_of_the_lowest_empty_state_percent": {"Cl 3p": 43, "C 2p": 13, "H 1s": 2, "the rest": 42}}, "structure": {"cell": {"a": 8.118, "b": 8.568, "c": 12.263, "beta": 108.33}, "sites": [["C", "4a", 0, 0.0053, 0], ["C", "4a", 0.0108, 0.3049, 0.2221], ["C", "4a", 0.0207, 0.413, 0.7086], ["C", "4a", 0.3712, 0.0371, 0.8325], ["H", "4a", 0.0627, 0.0974, 0.0601], ["H", "4a", 0.0817, 0.4431, 0.6442], ["H", "4a", 0.1106, 0.3441, 0.7766], ["H", "4a", 0.2496, 0.0231, 0.2885], ["H", "4a", 0.3429, 0.1513, 0.8615], ["H", "4a", 0.4421, 0.0321, 0.4075], ["H", "4a", 0.4041, 0.1565, 0.1699], ["H", "4a", 0.4588, 0.2919, 0.7604], ["O", "4a", 0.0945, 0.2816, 0.1551], ["N", "4a", 0.4738, 0.055, 0.7558], ["Cl", "4a", 0.1523, 0.1465, 0.5068], ["Cl", "4a", 0.324, 0.4348, 0.0423], ["Cl", "4a", 0.425, 0.4125, 0.3605]], "relaxed_in": "r²SCAN+rVV10", "starting_structure": "a measured one from the Crystallography Open Database"}, "ground_state": {"method": "r²SCAN+rVV10", "program": "our DFT code", "energy_above_hull_meV_per_atom": 285, "magnetic_order": "none"}, "notes_on_the_results": {"notes": ["The rest of the states lies in shells that aren't named, such as most elements' outer s, or in no orbital, as between the atoms. At the conduction-band bottom it is so large that the named shells are a poor description.", "The remaining notes are on the crystal's structure and ground state.", "Its volume ends 8% smaller than in the measured structure from which it began. The calculation leaves out thermal and zero-point expansion."]}, "run_times": {"this_property": ["Our DFT code, r²SCAN+rVV10 single point with density of states (34 atoms, 75 k-points, 500-point k-mesh for the density of states): 2.5 min on 16 vCPUs (Intel Xeon)."]}}